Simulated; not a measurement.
{"formula": "K2Cu3P4O12F4", "space_group": "P2_1/c", "property": "relaxed structure and formation energy", "method": {"name": "r²SCAN", "program": "dft", "known_error": "On oxides and halides in our tests, it missed measured formation enthalpies by 0.07 eV per atom and volumes by 1% on average. Its competing phases and elements may have used any of our builds. Put on one zero, their energies agreed within 0.13 meV per atom in nine of ten, but about one magnetic run in fifty ended in another state."}, "notes": ["A learned potential took the relaxation's first steps, and DFT finished it. No distortion of lower symmetry was looked for, except any that an order of spins or orbitals brings, so the crystal may be unstable against one.", "The hull is built from a list of measured and predicted phases of these elements, in the same method. Most of those were relaxed by a learned potential and then loosely by DFT, which in a few left the potential's cell as it was.", "In our tests the cohesive energies of 22 transition metals missed by 0.4 eV per atom on average, and a compound carries its elements' errors in proportion.", "A label such as Cu1 counts that element's sites, in the structure's order.", "Our list of phases has no other structure of this formula, so none was compared.", "r²SCAN can choose the wrong magnetic order, or give one to a crystal that really has none."], "caution": "Some of these results are doubtful; see the notes after them.", "values": {"formation_energy_eV_per_atom": -2.183, "energy_above_hull_meV_per_atom": 0, "cohesive_energy_eV_per_atom": 4.76, "band_gap_eV": 1.31, "gap_is_direct": false, "least_direct_gap_eV": 1.42, "density_g_per_cm3": 3.43, "volume_Å3_per_atom": 12.79, "magnetic_order": "ferrimagnetic", "kind_of_order_is_decided_in_this_method": false, "net_moment_μB_per_formula_unit": 1.0, "dimensions_of_bonding": 3, "is_polar": false, "nearest_neighbours_Å": {"P–O": 1.51, "P–F": 1.57, "Cu–O": 1.91, "K–O": 2.7}, "neighbours": {"K": "7 O at 2.70 to 3.00 Å and 3 F (1 at 2.70, 1 at 2.93 and 1 at 3.10 Å) [1 more O at 3.44 Å]", "Cu1": "4 O (2 at 1.92 and 2 at 1.99 Å) [CuO₄ square]", "Cu2": "5 O (4 at 1.91 to 2.03 and 1 at 2.30 Å) [CuO₅ trigonal bipyramid]", "P1 and P2": "3 O at 1.51 to 1.54 Å and 1 F at 1.57 to 1.59 Å", "O1, O3, O4 and O6": "1 P at 1.51 to 1.52 Å, 1 Cu at 1.91 to 2.03 Å (P–O–Cu 117 to 131°) and 1 K at 2.70 to 3.00 Å", "O2": "1 P at 1.54 Å, 2 Cu at 1.99 and 2.30 Å and 1 K at 2.97 Å", "O5": "1 P at 1.51 Å, 1 Cu at 2.03 Å (P–O–Cu 117°) and 2 K at 2.93 and 2.94 Å", "F1": "1 P at 1.57 Å and 1 K at 2.93 Å", "F2": "1 P at 1.59 Å and 2 K at 2.70 and 3.10 Å"}, "shortest_distances_of_other_pairs_Å": {"Cu–Cu": 3.61, "K–Cu": 3.75, "K–K": 3.91}, "lowest_mixture_of_other_formulas": [{"formula": "K2Cu3(P2O7)2", "space_group": "P2_1/c", "share_of_atoms": 0.57, "formation_energy_eV_per_atom": -2.014, "structure_is_by_analogy": true}, {"formula": "Cu2P2O7", "space_group": "C2/c", "share_of_atoms": 0.209, "formation_energy_eV_per_atom": -1.811, "structure_is_from": "the Materials Project"}, {"formula": "KPF6", "space_group": "R-3", "share_of_atoms": 0.183, "formation_energy_eV_per_atom": -3.022, "structure_is_from": "the Materials Project"}, {"formula": "KCuF3", "space_group": "I4/mcm", "share_of_atoms": 0.038, "formation_energy_eV_per_atom": -2.39, "structure_is_from": "the Materials Project"}], "energy_above_that_mixture_meV_per_atom": -13}, "measured": ["Measured at 120 K: a = 11.283 Å, b = 5.107 Å, c = 13.782 Å and β = 126.98° (Williams et al., Dalton Transactions, 2012; COD 7020040). The relaxed volume is 0.8% larger. In the measured cell, the relaxed fractional coordinates put every atom within 0.05 Å of its measured place.", "Measured: volume 12.69 Å³/atom (120 K, diffraction)."], "structure": {"cell": {"a": 11.32, "b": 5.126, "c": 13.813, "beta": 127.09}, "sites": [["K", "4e", 0.3087, 0.0245, 0.971], ["Cu", "2a", 0, 0, 0], ["Cu", "4e", 0.2841, 0.5131, 0.1753], ["P", "4e", 0.0246, 0.504, 0.889], ["P", "4e", 0.4316, 0.013, 0.3143], ["O", "4e", 0.0707, 0.7162, 0.4312], ["O", "4e", 0.1013, 0.1881, 0.4963], ["O", "4e", 0.1382, 0.5489, 0.2049], ["O", "4e", 0.3192, 0.5963, 0.6885], ["O", "4e", 0.408, 0.204, 0.8288], ["O", "4e", 0.4073, 0.0563, 0.6267], ["F", "4e", 0.097, 0.0563, 0.3242], ["F", "4e", 0.405, 0.6424, 0.8993]], "relaxed_in": "r²SCAN", "before_relaxation": {"source": "a measured one from the Crystallography Open Database", "space_group": "P2_1/c", "cell": {"a": 11.283, "b": 5.107, "c": 13.782, "beta": 126.98}, "sites": [["K", "4e", 0.3105, 0.0255, 0.9718], ["Cu", "2a", 0, 0, 0], ["Cu", "4e", 0.2828, 0.5131, 0.1747], ["P", "4e", 0.0274, 0.5032, 0.8891], ["P", "4e", 0.4305, 0.0157, 0.3148], ["O", "4e", 0.0712, 0.7152, 0.4303], ["O", "4e", 0.1028, 0.1845, 0.4966], ["O", "4e", 0.1346, 0.5509, 0.2037], ["O", "4e", 0.317, 0.5955, 0.6889], ["O", "4e", 0.4064, 0.2031, 0.8283], ["O", "4e", 0.409, 0.0536, 0.6278], ["F", "4e", 0.1018, 0.0564, 0.3257], ["F", "4e", 0.4041, 0.6402, 0.8993]]}}, "notes_on_the_results": {"notes": ["Through its 4 O, Cu1 shares corners with 2 Cu (Cu–O–Cu 119°) and 4 P. Through its 5 O, Cu2 shares corners with 1 Cu (Cu–O–Cu 119°) and 5 P. Through its 3 O and 1 F, P1 shares corners with 4 Cu. Through its 3 O and 1 F, P2 shares corners with 3 Cu. That count leaves out K.", "The formation energy is relative to bcc K, fcc Cu, black P (measured enthalpies usually start from red P or else from white P, which lies higher), O₂ molecules and F₂ molecules.", "The relaxed crystal is itself among the listed phases, and the Materials Project or the COD lists a sample in its space group.", "The magnetic order is undecided, since the lowest states are too close to rank with confidence.", "The gap depends on the order: in r²SCAN and on the same k-points, another state, with opposed spins and no net moment, has a gap that is 0.23 eV wider.", "The band gap runs from the top of the valence bands at the zone-boundary point k = (0.5, 0.5, −0.5) in the minority spin to the bottom of the conduction bands at the zone-boundary point k = (0.5, 0.5, 0) in the other. At their nearest, the two edges' k-points lie 0.29 Å⁻¹ apart. The least direct gap within one spin lies at the zone-boundary point k = (0.5, 0.5, −0.5). Here k is in the reciprocal axes of the conventional cell.", "Without a U, the gap in r²SCAN of a compound with moments on an open d shell can be several times too narrow."]}, "run_times": {"relaxation_and_ground_state": ["The learned potential PET-MAD, first guess at the structure, which DFT may not use (50 atoms): 25 s on 4 vCPUs (AMD EPYC).", "r²SCAN single point, 26 runs: from 7 s (50 atoms, 16 k-points, light settings) to 2.0 min (100 atoms, 36 k-points, spin-polarised) on 16 vCPUs, summing to 10 min.", "r²SCAN relaxation (50 atoms, 16 k-points, spin-polarised, 7 steps): 39 s on 16 vCPUs (AMD EPYC).", "r²SCAN single point with band energies, 2 runs (50 atoms, 72 k-points, spin-polarised): 61 s (bands at 24 k-points) and 1.7 min (bands at 48 k-points) on 16 vCPUs.", "Together these used 3.7 vCPU-hours."]}}